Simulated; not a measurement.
{"formula": "InIrF6", "space_group": "C2/m", "property": "electric field gradients and quadrupole couplings", "method": {"name": "r²SCAN+rVV10", "program": "dft", "known_error": "These runs use's own PAW data, which differ from the ground state's."}, "notes": ["The gradients are for atoms at rest. Vzz is the tensor's principal value of largest size. A coupling is the size of eQVzz/h, for the isotope's tabulated quadrupole moment Q (Stone, IAEA, INDC(NDS)-0833, 2021). A site's number counts its element's sites in the structure's order.", "Spin–orbit coupling is left out, which can move the gradients at and beside In and Ir. In our tests it moved some heavy elements' by next to nothing, and Bi's in Bi₂Se₃ by over half.", "The remaining notes are on the crystal's structure and ground state.", "In our tests on compounds of Rh, Ir, Pd, Pt or Au with oxygen or a halogen, the gap in r²SCAN+rVV10 was typically 30 to 50% narrower than HSE06's, which may itself be too wide.", "With spin–orbit coupling a gap in r²SCAN+rVV10 is usually too narrow, so it needn't be nearer the real one than the gap without."], "caution": "Some of these results are doubtful; see the notes after them.", "values": {"sites": {"In": {"Vzz_1e21_V_per_m2": 10.2, "asymmetry": 0.75, "isotope": "115In", "quadrupole_coupling_size_MHz": 190, "highest_NQR_line_MHz": 30.1}, "Ir": {"Vzz_1e21_V_per_m2": 8.87, "asymmetry": 0.38, "Vzz_axis": "at 87° to its shortest bond (to F)", "isotope": "191Ir", "quadrupole_coupling_size_MHz": 175, "highest_NQR_line_MHz": 89.6}, "F1": {"Vzz_1e21_V_per_m2": 20.5, "asymmetry": 0.08}, "F2": {"Vzz_1e21_V_per_m2": 13.2, "asymmetry": 0.84}}}, "structure": {"cell": {"a": 5.175, "b": 8.023, "c": 5.163, "beta": 102.35}, "sites": [["In", "2a", 0, 0, 0], ["Ir", "2d", 0, 0.5, 0.5], ["F", "4i", 0.2193, 0, 0.7115], ["F", "8j", 0.2213, 0.3426, 0.7598]], "relaxed_in": "r²SCAN+rVV10", "starting_structure": "a calculated one from the Alexandria database"}, "ground_state": {"method": "r²SCAN+rVV10", "program": "dft", "energy_above_hull_meV_per_atom": 77, "magnetic_order": "none"}, "notes_on_the_results": {"notes": ["By Löwdin's projections in the DFT code, Ir's d orbitals hold 7.11 electrons, and dxy + dx²−y² − (dxz + dyz)/2 − dz² is +0.25, with z along the axis of Vzz. These counts move charge from anions to cations, so they compare only between sites with like neighbours, and to about 0.03 electron. A positive imbalance makes Vzz more positive, but uneven p orbitals, which aren't counted, often outweigh it.", "The gradient at Ir is less sure than the known error says.", "Where the asymmetry is near 1, Vzz's sign and axis say little."]}, "run_times": {"this_property": ["r²SCAN+rVV10 single point with electric field gradients (8 atoms, 392 k-points): 22 s on 4 vCPUs (Intel Xeon).", "r²SCAN+rVV10 single point (8 atoms, 392 k-points): 17 s on 4 vCPUs (AMD EPYC).", "Together these used 2.6 vCPU-minutes."]}}